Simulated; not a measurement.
{"formula": "Y2SnSb", "space_group": "Cmcm", "property": "Mössbauer parameters", "of": {"nucleus": "121Sb"}, "method": {"name": "r²SCAN+rVV10", "program": "dft", "known_error": "In our tests its isomer shifts missed 16 measured ones by 0.5 mm/s on average, and its quadrupole couplings missed 83 measured ones of various elements, three of them Sb's, by 10% in the median."}, "notes": ["The parameters are for atoms at rest. Velocities are for the γ ray of 37.13 keV. The coupling is eQVzz, for the ground level's tabulated quadrupole moment Q of −543 mb (Stone, IAEA, INDC(NDS)-0833, 2021).", "The isomer shift is against InSb, from the density at the nucleus by a straight line that is fitted to the measured shifts of 16 sites. In our tests that line put InSb itself at +0.47 mm/s, and not at zero. How well it ranks similar crystals hasn't been tested.", "Spin–orbit coupling is left out, which can move the gradients at and beside Sn and Sb. In our tests it moved some heavy elements' by next to nothing, and Bi's in Bi₂Se₃ by over half."], "structure": {"cell": {"a": 4.454, "b": 23.763, "c": 4.305}, "sites": [["Y", "4c", 0, 0.0625, 0.25], ["Y", "4c", 0, 0.3164, 0.25], ["Sn", "4c", 0, 0.4536, 0.25], ["Sb", "4c", 0, 0.1879, 0.25]], "relaxed_in": "r²SCAN+rVV10", "starting_structure": "a calculated one from the Alexandria database"}, "values": {"sites": {"Sb": {"isomer_shift_mm_per_s": 1.48, "quadrupole_coupling_mm_per_s": 1.79, "Vzz_1e21_V_per_m2": -4.08, "asymmetry": 0.01, "Vzz_axis": "along b (towards a neighbouring Y)"}}}, "ground_state": {"method": "r²SCAN+rVV10", "program": "dft", "energy_above_hull_meV_per_atom": 14, "magnetic_order": "none"}, "notes_on_the_results": {"notes": ["By Löwdin's projections, Sb's valence shell holds 1.52 s and 3.98 p electrons, of which the p orbital along the axis of Vzz holds 1.33 electrons, and the two across it 1.32 each on average. These counts move charge from anions to cations, so they compare only between sites with like neighbours, and to about 0.03 electron. In our tests an imbalance of under 0.2 electron followed the gradient poorly. In a few test crystals an s electron was worth about −19 mm/s of shift, and a p electron +1."]}, "run_times": {"this_property": ["r²SCAN+rVV10 single point with electric field gradients, 2 runs (8 atoms): 17 s (810 k-points) and 18 s (1,760 k-points) on 16 vCPUs (AMD EPYC).", "r²SCAN+rVV10 single point (8 atoms, 480 k-points): 12 s on 16 vCPUs (AMD EPYC).", "Together these used 13 vCPU-minutes."]}}